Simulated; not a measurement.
{"formula": "SrRhF5", "space_group": "C2/c", "property": "refractive index and optical absorption", "method": {"name": "r²SCAN by independent particles, moved to HSE06's gap, without excitons, local fields, phonons or spin–orbit coupling", "program": "dft"}, "notes": ["If this gap lies between the filled and the empty d levels of Rh, excitations within that shell can absorb light far below it.", "The onsets share the error of HSE06's gap. In our tests on 13 compounds of Ru, Rh or Os without moments, to which it gave under 2.3 eV, HSE06's gap was always wider than the measured one, by 0.35 eV on average.", "Coordinates of k are in the reciprocal axes of the conventional cell.", "The remaining notes are on the crystal's structure and ground state.", "In our tests on compounds of Rh, Ir, Pd, Pt or Au with oxygen or a halogen, the gap in r²SCAN was typically 30 to 50% narrower than HSE06's, which may itself be too wide."], "caution": "Some of these results are doubtful; see the notes after them.", "values": {"refractive_index_at_long_wavelengths": 1.58, "electronic_permittivity": 2.5, "refractive_index_at_589_nm": 1.61, "refractive_index_at_589_nm_by_polarisation": {"along b": 1.56, "perpendicular to the bc plane": 1.58, "along c": 1.71}, "birefringence_at_long_wavelengths": 0.1, "birefringence_at_589_nm": 0.149, "abbe_number": 21, "onset_of_direct_absorption_at_1_per_μm_eV": 3.57, "onset_above_band_gap_eV": 0.61, "onset_of_direct_absorption_at_10_per_μm_eV": 3.67, "direct_absorption_at_589_nm_per_μm": 0, "efficiency_of_an_ideal_solar_cell_0.5_μm_thick_by_direct_absorption_percent": 1.0}, "structure": {"cell": {"a": 9.442, "b": 6.84, "c": 7.778, "beta": 114.43}, "sites": [["Sr", "4e", 0, 0.4547, 0.25], ["Rh", "4a", 0, 0, 0], ["F", "4e", 0, 0.0783, 0.25], ["F", "8f", 0.0134, 0.2869, 0.9717], ["F", "8f", 0.2267, 0.0245, 0.6172]], "relaxed_in": "r²SCAN", "starting_structure": "a calculated one from the Alexandria database"}, "ground_state": {"method": "r²SCAN", "program": "dft", "energy_above_hull_meV_per_atom": 48, "magnetic_order": "none"}, "notes_on_the_results": {"notes": ["The shift to HSE06's gap, of 1.83 eV, is probably set by d or f levels. It would then be false for the other transitions, and this spectrum far from the real one.", "Every transition is moved up by 1.83 eV, which makes the least direct gap 2.96 eV, as in HSE06. That is also its band gap.", "The transition across r²SCAN's least direct gap, at the zone-boundary point k = (1, 0, 0), is forbidden or nearly so: its Kane energy 2|p|²/m is under 0.01 eV. No transition at that point up to 3.0 eV higher has a mean Kane energy of 1 eV.", "Direct absorption that is under 1 per μm, but can still matter in a thick piece, begins at the least direct gap of 2.96 eV.", "Some polarisation reaches 1 per μm at 3.54 eV, and at 6.40 eV all of them do, a spread of 2.86 eV. The first polarisation lies at 7° from c and the last along b, 90° apart. In between, the strongest absorption falls back to 0.91 per μm, at 5.91 eV.", "Up to 10 eV, the mean ε₂, smoothed by 0.1 eV, has peaks of 1.4 at 3.8 eV and 4.9 at 9.1 eV.", "Sunlight (AM1.5G) offers 2.1 mA/cm² above the band gap of 2.96 eV, of which a film 500 nm thick on a mirror, with no reflection at its front, absorbs 0.4. With only the radiative loss of a perfect absorber with that gap, a film's efficiency would be 1.0%. That is as uncertain as the absorption near the edge.", "The shift exceeds the gap that it corrects, so the strength of the absorption near the edge is uncertain.", "The remaining notes are on the crystal's structure and ground state.", "Another structure of this formula, one built by analogy with a form of SrFeF₅, in space group P2_1/c, lies 46 meV per atom below the crystal."], "on_the_method": {"known_error": "In our test on pyrite, in which so large a shift was set by d levels, this method put the edge of absorption over 1 eV too high."}}, "run_times": {"this_property": ["HSE06 single point with band energies (14 atoms, 75 k-points, bands at 7 k-points): 24 s on 16 vCPUs (AMD EPYC).", "r²SCAN single point with independent-particle optics (14 atoms, 75 k-points, 129 bands, k·p interpolation between the k-points): 95 s on 4 vCPUs (AMD EPYC).", "r²SCAN single point with independent-particle optics (14 atoms, 75 k-points, 1 k-point for the optics, 40 empty bands): 19 s on 4 vCPUs (AMD EPYC).", "Together these used 14 vCPU-minutes."]}}